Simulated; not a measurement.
{"formula": "Zr2CoNi", "space_group": "P-1", "property": "Bader charges", "method": {"name": "r²SCAN, with Bader's analysis of the density", "program": "our DFT code", "known_error": "In our tests on over 100 crystals, our DFT code's and VASP's mean charges of an element differed by 0.01 e in the median, and by about 0.3 e at most, in perchlorates, where our DFT code's match a calculation with all the electrons."}, "notes": ["A Bader charge is not an oxidation state: in a salt it's usually smaller, and in an alloy it also counts how the atoms share the space.", "Our own script averages the atoms' charges, and gives any maximum of the density on a bond between two like atoms of a non-metal or metalloid to those atoms.", "Electrons between the atoms, as in an electride, count as an atom's unless the density has a maximum there.", "The remaining notes are on the crystal's structure and ground state.", "r²SCAN puts the magnetic metals Cr, Fe and Co too low in energy beside many of their compounds, so one that has been made can seem unstable, most of all where that element is among its competing phases."], "caution": "The crystal's structure or ground state is in some doubt; see the notes after the results.", "values": {"mean_charges_e": {"Zr": 1.32, "Co": -1.37, "Ni": -1.28}, "mean_basin_volumes_Å3": {"Zr": 14.8, "Co": 17.7, "Ni": 17.4}}, "structure": {"cell": {"a": 4.992, "b": 5.148, "c": 5.294, "alpha": 79.19, "beta": 75.91, "gamma": 84.65}, "sites": [["Zr", "2i", 0.1704, 0.2261, 0.0312], ["Zr", "2i", 0.2641, 0.6696, 0.3898], ["Co", "2i", 0.3666, 0.7139, 0.8666], ["Ni", "2i", 0.2556, 0.1196, 0.544]], "relaxed_in": "r²SCAN", "starting_structure": "a calculated one from the Alexandria database"}, "ground_state": {"method": "r²SCAN", "program": "our DFT code", "energy_above_hull_meV_per_atom": 103, "magnetic_order": "antiferromagnetic", "kind_of_order_is_decided_in_this_method": false}, "notes_on_the_results": {"notes": ["The remaining notes are on the crystal's structure and ground state.", "Another structure of this formula, one from the Materials Project in space group Amm2, lies 56 meV per atom below the crystal.", "The magnetic order is undecided, since the lowest states are too close to rank with confidence. DFT often gives a metal weak moments that the real one lacks, so this one's may not be real."]}, "run_times": {"this_property": ["Our DFT code, r²SCAN single point with Bader charges (16 atoms, 384 k-points, spin-polarised): 4.2 min on 16 vCPUs (Intel Xeon)."]}}